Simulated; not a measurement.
{"material": "amorphous La₂O₃", "defect": "Ge in place of La", "method": "These results are calculated by density functional theory, in the hybrid HSE06 unless a key names another functional. The film is modelled by 6 periodic cells, with no surface, which were chosen from 9 for a low energy and a wide gap. First the learned potential PET-MAD-S 1.6 quenched them from the melt at about 400 K/ps, with springs to keep hot anions from pairing. r²SCAN then aged each by keeping whichever of over 100 local disturbances lowered it, and r²SCAN+rVV10 relaxed it to zero stress. Plain r²SCAN then relaxed its atoms once more. Each site is a random La atom of a cell. The film only relaxes about the defect, and isn't melted or annealed with it, so an impurity that was there during growth may be bonded otherwise. Our plane-wave PAW DFT code relaxed each charge at fixed volume and spin, first in r²SCAN (500 eV) from distorted starts and from the neighbouring charges' structures, and then in HSE06 (450 eV) from the best of those, at Γ. Spin–orbit coupling and zero-point motion are left out. Charged cells have Kumagai and Oba's correction, and vertical levels that of Gake et al., both in our own code, with the film's dielectric constants from perturbation theory in r²SCAN, at Γ in one to three of its cells.", "known_error": "In our tests, mostly on vacancies, H and main-group guests in oxides and nitrides, a site's thermodynamic level in HSE06 moved by 0.05 eV in VASP at the same structures (root mean square), by 0.2 in a cell four times as large, and by 0.2 with 60% more starts, which moved a mean of six sites by 0.1. Most hardly moved, and a few by 1 eV or more. Those starts moved HSE06's vertical levels by 0.4 eV, and formation energies in both HSE06 and r²SCAN by 0.2, apart from two sites in Si₃N₄. Where we compared them, HSE06's gaps of such cells lay from about 1.5 eV under measured ones (SiO₂ and AlN) to about 1 over (Nb₂O₅), so whether a level near an edge is in a real film's gap isn't settled.", "check_against_measurements": "In HSE06, eleven vertical levels in amorphous oxides were 0.9 eV from measured absorption, photoemission and detrapping energies (root mean square), which misses our bar of 0.6, though an absorption also has the attraction that these leave out. The error in a change was 1.2 eV, against 2.1 for predicting none. HSE06's thermodynamic levels in two silicate glasses failed against redox potentials in melts: under 80% of pairs were in order, and changes were worse than predicting none. A melt compensates each charge and these cells don't, and the errors follow the defect's charge, by about 1 eV for each unit.", "definitions": "A level is the Fermi level at which two relaxed charges are equal in energy, whatever barrier lies between them. A vertical level keeps the atoms of its first charge, and has no attraction between electron and hole. Each method's edges are its own highest filled and lowest empty levels of the same cell with nothing added. They can be tail states, and they and the film's own traps can lie on the miscoordinated atoms that a fast quench leaves. U is the level at which a charge gains an electron less that at which it loses one. It is given only at sites where every carrier is on or beside the defect, and the spin on the Ge changes in both steps with no bond between anions made or broken, so its mean needn't be the difference of the mean levels. A carrier counts as spread if under about half of it lies in a sphere of 15 atoms' volume. So small a cell can't hold a shallow, hydrogen-like state. A state with no unpaired electron is spin-restricted. Each method has its own state of each charge, which is the lowest that it found, except that one with a spread carrier has to be 0.7 eV lower to count, and one with a carrier trapped elsewhere 0.5 eV. Charges that weren't tried can be lower, as the film itself can trap further carriers. A bond is any contact within 0.45 Å of the covalent radii's sum that no third atom bridges at over 80°. Formation energies have the Fermi level at the method's own valence edge, and exchange atoms with Ge and double hcp La. They leave out what the glass itself gained, where undoing the defect shows a gain. If the Ge held all the change, its formal valence would be the charge plus 3. An atom's spin or share is that in its Voronoi cell.", "charges_tried": ["+1", "0", "−1"], "site": "6 of 6", "place_angstrom": [5.88, 3.0, 1.33], "bonds_of_the_La_that_was_there_in_r2scan": "O at 2.26, O at 2.36, O at 2.43, O at 2.46, O at 2.56, O at 2.77, O at 2.87 Å", "the_host_cells_atoms_by_number_of_bonds_in_r2scan": {"La": {"5": 3, "6": 23, "7": 14, "8": 2}, "O": {"3": 3, "4": 44, "5": 16}}, "structure_before_relaxing_made_from_the_r2scan_host": {"lattice_angstrom": [[11.763, 0.133, 0.508], [0.148, 12.619, -0.641], [0.507, -0.644, 12.442]], "positions_angstrom": {"La1": [4.9, 6.65, 0.11], "La2": [3.25, 6.05, 3.95], "La3": [11.26, 0.66, 9.32], "La4": [10.27, 8.8, 2.62], "La5": [2.39, 3.33, 6.77], "La6": [8.41, 4.09, 10.87], "La7": [2.24, -0.14, 11.68], "La8": [8.56, 5.63, 2.0], "La9": [11.44, 1.19, 5.77], "La10": [11.15, 10.33, 11.17], "La11": [7.39, 9.09, 0.15], "La12": [10.57, 4.49, 8.13], "La13": [5.77, 4.69, 7.75], "La14": [5.37, 11.52, 13.13], "La15": [9.02, 0.75, 11.76], "La16": [10.83, 2.67, 1.48], "La17": [8.22, 11.24, 5.18], "La18": [4.63, 0.29, 8.05], "La19": [3.09, 0.0, 4.68], "La20": [10.42, 10.08, 7.62], "La21": [5.29, 2.91, 4.64], "La22": [7.67, 7.21, 9.2], "La23": [2.41, 2.78, 2.23], "La24": [2.46, 9.59, 0.31], "La25": [1.73, 9.49, 4.25], "La26": [8.2, 12.56, 1.99], "La27": [4.46, 2.84, 10.71], "La28": [0.79, 7.15, 7.1], "La29": [11.17, 6.83, 11.3], "La30": [8.42, 7.64, 5.76], "La31": [1.03, 3.37, 10.28], "La32": [7.15, 10.84, 9.11], "La33": [8.69, 2.94, 4.54], "La34": [11.38, 5.59, 4.7], "La35": [5.13, 8.79, 6.54], "La36": [3.19, 6.36, 9.71], "La37": [1.31, 6.09, 0.81], "La38": [11.7, 11.97, 2.15], "La39": [7.97, 1.79, 7.76], "La40": [2.54, 10.24, 7.99], "La41": [5.28, 9.07, 2.79], "O42": [1.47, 4.91, 2.9], "O43": [10.33, 1.34, 3.71], "O44": [7.55, 0.8, 4.77], "O45": [3.27, 7.17, 1.8], "O46": [4.41, 1.22, 3.04], "O47": [1.11, 7.24, 4.57], "O48": [9.79, 9.48, 5.41], "O49": [9.73, 9.42, 0.28], "O50": [0.74, 4.85, 6.16], "O51": [6.69, 0.79, 0.65], "O52": [1.86, 7.25, 11.5], "O53": [3.02, 7.94, 7.86], "O54": [6.02, 2.31, 9.01], "O55": [9.95, 2.95, 6.5], "O56": [3.56, 10.74, 2.41], "O57": [0.97, 1.09, 1.41], "O58": [6.95, 3.37, 6.25], "O59": [11.13, 8.57, 9.47], "O60": [6.77, 7.31, 1.73], "O61": [8.06, 9.31, 7.71], "O62": [3.36, 11.28, 6.01], "O63": [6.32, 3.8, 12.03], "O64": [1.75, 2.03, 4.67], "O65": [10.68, 6.77, 1.2], "O66": [4.11, 1.57, 6.24], "O67": [8.5, 3.43, 0.53], "O68": [10.13, 4.22, 3.13], "O69": [8.18, 4.81, 8.68], "O70": [12.67, 11.51, 9.62], "O71": [6.72, 9.39, 4.86], "O72": [3.74, 2.07, 0.28], "O73": [3.93, 10.87, 11.56], "O74": [0.88, 9.51, 6.49], "O75": [3.46, 4.86, 11.63], "O76": [0.66, 9.4, 2.09], "O77": [10.22, 12.44, 6.68], "O78": [3.91, 8.33, 4.59], "O79": [7.13, 3.88, 3.13], "O80": [4.99, 10.53, 8.24], "O81": [4.28, 4.15, 2.76], "O82": [9.38, 6.87, 3.82], "O83": [7.45, 9.13, 10.51], "O84": [1.0, 11.84, 3.81], "O85": [10.2, 6.61, 6.96], "O86": [9.74, 0.25, 0.97], "O87": [6.65, 10.83, 1.75], "O88": [8.63, 6.46, 11.32], "O89": [9.62, 11.54, 9.63], "O90": [4.85, 8.98, 0.29], "O91": [0.86, 3.81, 0.19], "O92": [3.5, 4.12, 8.79], "O93": [6.42, 6.92, 7.04], "O94": [0.72, 11.12, -0.45], "O95": [9.54, 11.03, 2.99], "O96": [9.22, 2.01, 9.71], "O97": [11.63, 1.48, 11.48], "O98": [3.16, 1.04, 9.76], "O99": [0.98, 5.73, 9.03], "O100": [10.74, 4.51, 10.67], "O101": [6.94, -0.33, 7.74], "O102": [5.66, 6.17, 9.94], "O103": [4.16, 4.63, 5.79], "O104": [12.28, 2.61, 8.56], "Ge105": [5.88, 3.0, 1.33]}}, "gap_in_hse06_ev": 4.62, "gap_in_r2scan_ev": 3.64, "levels": [{"charges": "+1/0", "above_valence_edge_in_hse06_ev": 3.87, "below_conduction_edge_in_hse06_ev": 0.76, "above_valence_edge_in_r2scan_ev": 3.11}, {"charges": "0/−1", "above_valence_edge_in_hse06_ev": 1.86, "below_conduction_edge_in_hse06_ev": 2.76, "above_valence_edge_in_r2scan_ev": 1.07}, {"charges": "+1/−1", "above_valence_edge_in_hse06_ev": 2.86, "below_conduction_edge_in_hse06_ev": 1.76, "above_valence_edge_in_r2scan_ev": 2.09}], "vertical_levels": [{"from_charge": "0", "to_charge": "+1", "above_valence_edge_in_hse06_ev": 1.98, "below_conduction_edge_in_hse06_ev": 2.64}, {"from_charge": "0", "to_charge": "−1", "above_valence_edge_in_hse06_ev": 4.41, "below_conduction_edge_in_hse06_ev": 0.22}, {"from_charge": "−1", "to_charge": "0", "above_valence_edge_in_hse06_ev": 0.09, "below_conduction_edge_in_hse06_ev": 4.53}], "u_by_charge_in_hse06_ev": {"0": -2.01}, "states_in_hse06": [{"charge": "+1", "unpaired_electrons": 0, "lowest_of_the_charges_tried_at_fermi_levels": "below 2.86 eV", "formation_energy_in_r2scan_ev": 1.8, "correction_included_in_hse06_ev": -0.04, "bonds_of_the_added_Ge": "O at 1.76, O at 1.77, O at 1.77, O at 1.78 Å", "unpaired_electrons_tried_in_either_method": [0], "starts": {"HSE06": 1, "r²SCAN": 14}, "largest_force_ev_per_angstrom": 0.045, "relaxed_positions_of_atoms_that_moved_over_0.15_angstrom": {"La1": [4.97, 6.54, 0.24], "La3": [11.06, 0.67, 9.54], "La4": [10.26, 8.96, 2.57], "La7": [2.09, -0.15, 11.61], "La8": [8.82, 5.86, 1.76], "La9": [11.44, 1.16, 5.99], "La10": [11.02, 10.45, 11.25], "La13": [5.79, 4.65, 7.58], "La14": [5.44, 11.76, 12.98], "La15": [8.53, 0.87, 11.95], "La16": [10.8, 2.82, 1.31], "La19": [3.02, -0.18, 4.75], "La21": [5.38, 2.49, 4.6], "La23": [2.37, 2.65, 2.49], "La27": [4.57, 2.91, 10.6], "La31": [1.06, 3.44, 10.14], "La38": [11.69, 12.13, 2.25], "O43": [10.38, 1.38, 3.88], "O44": [7.42, 0.82, 4.7], "O45": [3.44, 6.95, 1.92], "O46": [4.09, 1.07, 3.12], "O49": [9.59, 9.54, 0.3], "O51": [6.3, 0.1, -0.57], "O52": [2.02, 7.28, 11.54], "O54": [5.97, 2.41, 8.83], "O55": [9.85, 2.88, 6.4], "O56": [3.46, 10.53, 2.56], "O57": [0.96, 1.27, 1.36], "O58": [6.99, 3.36, 6.05], "O61": [8.21, 9.19, 7.75], "O63": [6.42, 3.47, 12.32], "O65": [10.74, 6.95, 1.14], "O66": [4.13, 1.42, 6.2], "O67": [8.83, 3.79, 0.42], "O68": [9.97, 4.31, 3.13], "O69": [8.24, 4.68, 8.56], "O72": [3.99, 2.23, 0.49], "O73": [3.81, 10.96, 11.75], "O79": [6.62, 1.97, 1.78], "O81": [4.74, 3.99, 2.6], "O82": [9.51, 7.02, 3.76], "O83": [7.22, 8.89, 10.41], "O85": [10.27, 6.56, 6.83], "O86": [9.54, 0.48, 0.96], "O87": [6.55, 10.88, 1.62], "O90": [4.77, 8.82, 0.32], "O91": [0.57, 4.19, -0.02], "O94": [0.59, 11.22, -0.36], "O96": [9.02, 1.95, 9.88], "O97": [11.91, 1.52, 11.48], "O98": [3.32, 1.07, 9.91], "O99": [1.09, 5.83, 9.1], "O100": [10.73, 4.56, 10.37], "O102": [5.79, 5.83, 9.94], "O103": [4.2, 4.37, 5.61], "O104": [12.19, 2.47, 8.39], "Ge105": [5.37, 3.09, 1.23]}}, {"charge": "0", "unpaired_electrons": 1, "carriers": "on or beside the defect", "formation_energy_in_r2scan_ev": 4.91, "bonds_of_the_added_Ge": "O at 1.80, O at 1.84, O at 1.86, O at 1.92 Å", "atoms_with_most_spin": [{"atom": "Ge105", "spin": 0.37}, {"atom": "O81", "spin": 0.17, "from_the_added_atom_angstrom": 1.8, "bonds": "Ge at 1.84, La at 2.46, La at 2.58, La at 2.75 Å"}, {"atom": "O63", "spin": 0.15, "from_the_added_atom_angstrom": 1.9, "bonds": "Ge at 1.86, La at 2.51, La at 2.54, La at 2.60 Å"}], "other_minima": [{"uncorrected_energy_over_this_in_hse06_ev": 0.17, "unpaired_electrons": 1}], "unpaired_electrons_tried_in_either_method": [1], "starts": {"HSE06": 2, "r²SCAN": 23}, "largest_force_ev_per_angstrom": 0.024, "relaxed_positions_of_atoms_that_moved_over_0.15_angstrom": {"La1": [4.98, 6.53, 0.19], "La2": [3.23, 6.11, 4.13], "La3": [11.16, 0.71, 9.46], "La8": [8.74, 5.85, 1.99], "La14": [5.46, 12.09, 12.77], "La15": [8.57, 0.7, 11.76], "La16": [10.73, 2.72, 1.36], "La21": [5.44, 2.57, 4.56], "La24": [2.51, 9.73, 0.34], "La27": [4.59, 2.71, 10.75], "O42": [1.63, 4.84, 2.96], "O44": [7.4, 0.87, 4.71], "O45": [3.53, 6.75, 1.95], "O46": [4.06, 1.29, 3.02], "O51": [6.1, 0.39, -1.0], "O52": [2.12, 7.23, 11.59], "O56": [3.42, 10.53, 2.59], "O57": [0.81, 1.22, 1.42], "O60": [6.92, 7.4, 1.68], "O61": [8.21, 9.16, 7.75], "O63": [6.48, 3.51, 12.24], "O64": [1.65, 1.95, 4.77], "O66": [4.16, 1.46, 6.14], "O67": [8.39, 3.67, 0.67], "O72": [3.38, 1.96, 0.19], "O73": [3.87, 10.94, 11.68], "O75": [3.53, 4.71, 11.66], "O79": [6.77, 1.68, 1.49], "O81": [7.11, 4.16, 3.04], "O82": [9.55, 6.97, 3.84], "O83": [7.21, 8.95, 10.44], "O86": [9.55, 0.32, 0.89], "O87": [6.53, 11.0, 1.49], "O90": [4.77, 8.79, 0.38], "O91": [0.69, 3.98, 0.2], "O96": [9.13, 1.99, 9.83], "O97": [11.83, 1.54, 11.5], "O102": [5.77, 5.93, 9.99], "O103": [4.22, 4.38, 5.52], "Ge105": [6.62, 3.47, 1.4]}}, {"charge": "−1", "unpaired_electrons": 0, "carriers": "on or beside the defect", "lowest_of_the_charges_tried_at_fermi_levels": "above 2.86 eV", "formation_energy_in_r2scan_ev": 5.98, "correction_included_in_hse06_ev": 0.13, "bonds_of_the_added_Ge": "O at 1.82, O at 1.84, O at 1.91, La at 3.62 Å", "other_minima": [{"uncorrected_energy_over_this_in_hse06_ev": 0.23, "unpaired_electrons": 0}], "unpaired_electrons_tried_in_either_method": [0, 2], "starts": {"HSE06": 2, "r²SCAN": 37}, "largest_force_ev_per_angstrom": 0.009, "relaxed_positions_of_atoms_that_moved_over_0.15_angstrom": {"La1": [4.84, 6.17, 1.0], "La2": [3.02, 6.07, 4.19], "La8": [8.69, 5.75, 1.97], "La11": [7.11, 8.96, 0.03], "La14": [5.47, 12.05, 12.84], "La15": [8.83, 0.6, 11.67], "La21": [5.22, 3.02, 4.41], "La22": [7.74, 7.1, 9.06], "La23": [2.49, 2.9, 2.07], "La24": [2.57, 9.59, 0.43], "La26": [8.18, 12.38, 1.91], "La27": [4.59, 2.76, 10.8], "La33": [8.64, 2.84, 4.42], "La35": [5.15, 8.62, 6.6], "La36": [3.35, 6.29, 9.89], "La41": [5.25, 9.2, 2.9], "O44": [7.55, 0.68, 4.6], "O45": [3.05, 7.19, 2.11], "O46": [4.15, 1.36, 3.01], "O49": [9.55, 9.45, 0.24], "O51": [6.38, 0.17, -0.7], "O52": [1.98, 7.22, 11.61], "O55": [9.94, 3.02, 6.34], "O56": [3.43, 10.57, 2.63], "O58": [6.95, 3.3, 6.05], "O60": [6.9, 7.31, 1.88], "O61": [8.21, 9.2, 7.74], "O62": [3.23, 11.52, 6.1], "O63": [6.57, 3.55, 12.47], "O64": [1.69, 2.01, 4.86], "O69": [8.26, 4.6, 8.61], "O72": [3.51, 1.93, 0.15], "O73": [3.96, 10.88, 11.78], "O75": [3.7, 4.79, 11.9], "O79": [7.08, 3.98, 2.82], "O81": [4.17, 4.5, 2.78], "O83": [7.14, 8.85, 10.36], "O87": [6.5, 10.88, 1.54], "O90": [4.79, 8.57, 0.49], "O91": [0.78, 3.96, 0.16], "O92": [3.39, 4.01, 9.0], "O93": [6.56, 6.83, 6.88], "O97": [11.82, 1.48, 11.48], "O98": [3.31, 1.01, 9.77], "O99": [1.04, 5.76, 9.18], "O102": [5.73, 5.98, 9.56], "Ge105": [6.84, 3.06, 1.26]}}]}